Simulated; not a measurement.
{"formula": "Ca2Ag3Zn", "space_group": "Cm", "property": "relaxed structure and formation energy", "method": {"name": "r²SCAN", "program": "dft", "known_error": "On alloys and other crystals with few anions or none in our tests, it missed measured formation enthalpies by 0.05 eV per atom and volumes by 1.5% on average."}, "notes": ["A learned potential took the relaxation's first steps, and DFT finished it. No distortion of lower symmetry was looked for, except any that an order of spins or orbitals brings, so the crystal may be unstable against one.", "The hull is built from a list of measured and predicted phases of these elements, in the same method. Most of those were relaxed by a learned potential and then loosely by DFT, which in a few left the potential's cell as it was.", "In our tests the cohesive energies of 22 transition metals missed by 0.4 eV per atom on average, and a compound carries its elements' errors in proportion.", "The states at the Fermi level are averaged over about 0.1 eV.", "A label such as Ca1 counts that element's sites, in the structure's order.", "The formation energy is relative to fcc Ca, fcc Ag and hcp Zn.", "Our list of phases has no other structure of this formula, so none was compared."], "structure": {"cell": {"a": 10.829, "b": 4.608, "c": 7.319, "beta": 132.57}, "sites": [["Ca", "2a", 0, 0, 0], ["Ca", "2a", 0.0986, 0, 0.5953], ["Ag", "2a", 0.3763, 0, 0.182], ["Ag", "2a", 0.4017, 0, 0.6059], ["Ag", "2a", 0.7097, 0, 0.3975], ["Zn", "2a", 0.7172, 0, 0.0282]], "relaxed_in": "r²SCAN", "before_relaxation": {"source": "a calculated one from the Open Quantum Materials Database", "space_group": "Cm", "cell": {"a": 10.891, "b": 4.675, "c": 7.298, "beta": 131.96}, "sites": [["Ca", "2a", 0, 0, 0], ["Ca", "2a", 0.0945, 0, 0.5907], ["Ag", "2a", 0.3742, 0, 0.1758], ["Ag", "2a", 0.4, 0, 0.6082], ["Ag", "2a", 0.7082, 0, 0.4006], ["Zn", "2a", 0.7156, 0, 0.025]]}}, "values": {"formation_energy_eV_per_atom": -0.294, "energy_above_hull_meV_per_atom": 0, "cohesive_energy_eV_per_atom": 2.67, "band_gap_eV": 0.0, "states_at_fermi_level_per_eV_per_atom": 0.44, "unenhanced_sommerfeld_coefficient_mJ_per_K2_per_mol_of_atoms": 1.04, "density_g_per_cm3": 5.79, "volume_Å3_per_atom": 22.41, "magnetic_order": "none", "dimensions_of_bonding": 3, "is_polar": true, "nearest_neighbours_Å": {"Ag–Zn": 2.63, "Ca–Ag": 3.16}, "neighbours": {"Ca1": "9 Ag at 3.16 to 3.53 Å, 3 Zn (2 at 3.20 and 1 at 3.21 Å) and 2 Ca at 3.72 and 3.77 Å", "Ca2": "9 Ag at 3.16 to 3.40 Å, 3 Zn (1 at 3.33 and 2 at 3.39 Å) and 2 Ca at 3.72 and 3.77 Å", "Ag1": "2 Zn at 2.63 Å, 2 Ag at 2.80 and 2.92 Å and 6 Ca at 3.16 to 3.36 Å", "Ag2": "1 Zn at 2.63 Å, 3 Ag (2 at 2.77 and 1 at 2.92 Å) and 6 Ca at 3.18 to 3.53 Å", "Ag3": "1 Zn at 2.76 Å, 3 Ag (2 at 2.77 and 1 at 2.80 Å) and 6 Ca at 3.16 to 3.40 Å", "Zn": "4 Ag (3 at 2.63 and 1 at 2.76 Å) and 6 Ca at 3.20 to 3.39 Å"}, "lowest_mixture_of_other_formulas": [{"formula": "CaAg2", "space_group": "Imma", "share_of_atoms": 0.667, "formation_energy_eV_per_atom": -0.28, "structure_is_from": "the Materials Project"}, {"formula": "Ca2AgZn3", "space_group": "Cm", "share_of_atoms": 0.333, "formation_energy_eV_per_atom": -0.309, "structure_is_from": "the Materials Project"}], "energy_above_that_mixture_meV_per_atom": -4}, "notes_on_the_results": {"notes": ["The relaxed crystal is itself among the listed phases, one from OQMD.", "No lower state came from starting with parallel or opposed spins."]}, "run_times": {"relaxation_and_ground_state": ["The learned potential PET-MAD, first guess at the structure, which DFT may not use (6 atoms): 12 s on 4 vCPUs (AMD EPYC).", "r²SCAN single point, 7 runs (6 atoms): from 11 s (256 k-points, light settings) to 75 s (256 k-points, spin-polarised, light settings) on 4 vCPUs (AMD EPYC), summing to 4.8 min.", "r²SCAN single point, 4 runs (12 atoms, 128 k-points, spin-polarised, light settings): 18 to 32 s each on 16 vCPUs (AMD EPYC), summing to 98 s.", "r²SCAN relaxation (6 atoms, 288 k-points, 5 steps): 18 s on 16 vCPUs (AMD EPYC).", "r²SCAN single point with band energies (6 atoms, 360 k-points, bands at 444 k-points): 21 s on 16 vCPUs (AMD EPYC).", "Together these used 57 vCPU-minutes."]}}